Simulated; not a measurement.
{"formula": "Ba2AgGa7", "space_group": "P-4m2", "property": "plasma frequency and Fermi velocity", "method": {"name": "r²SCAN", "program": "The DFT code and BoltzTraP2 26.3.1", "known_error": "In our tests on 28 metals, its plasma frequencies missed the measured ones by 13% in the median and were mostly too high, most of all in the magnets Fe and FeSn, at 1.7 and 2.6 times the measured."}, "notes": ["BoltzTraP2 interpolated the bands from 3927 irreducible k-points. The sums over the Fermi surface are at 300 K, without spin–orbit coupling. The plasma frequency is Drude's, unscreened. All electrons are taken to have one mean free path λ, which isn't calculated. Correlations that make electrons heavier are left out."], "structure": {"cell": {"a": 4.55, "c": 10.907}, "sites": [["Ba", "2g", 0, 0.5, 0.2541], ["Ag", "1a", 0, 0, 0], ["Ga", "1b", 0.5, 0.5, 0], ["Ga", "1c", 0.5, 0.5, 0.5], ["Ga", "1d", 0, 0, 0.5], ["Ga", "2g", 0, 0.5, 0.6284], ["Ga", "2g", 0, 0.5, 0.8713]], "relaxed_in": "r²SCAN", "starting_structure": "a calculated one from the Materials Project"}, "values": {"plasma_frequency_eV": 4.22, "rms_fermi_velocity_1e5_m_per_s": 6.75, "resistivity_times_mean_free_path_1e-16_ohm_m2": 19.8, "lowest_plasma_frequency_eV": 2.9, "highest_plasma_frequency_eV": 4.75, "resistivity_times_mean_free_path_along_best_axis_1e-16_ohm_m2": 15.9, "resistivity_times_mean_free_path_along_worst_axis_1e-16_ohm_m2": 38.8}, "ground_state": {"method": "r²SCAN", "program": "dft", "energy_above_hull_meV_per_atom": 7, "magnetic_order": "none"}, "notes_on_the_results": {"notes": ["The plasma frequency is 4.75 eV in the ab plane and 2.90 along c, with a root mean square of 4.22. On their own k-mesh, these sums have 0.34 states per eV and atom at the Fermi level.", "The resistivity times λ is 15.9 × 10⁻¹⁶ Ω m² in the ab plane and 38.8 along c, with a harmonic mean of 19.8."]}, "run_times": {"this_property": ["r²SCAN single point with band energies (10 atoms, 196 k-points, bands at 40 k-points): 23 s on 4 vCPUs (AMD EPYC).", "r²SCAN single point with band energies, 11 runs (10 atoms, 196 k-points): from 16 s (bands at 105 k-points) to 86 s (bands at 1,963 k-points) on 16 vCPUs (AMD EPYC), summing to 7.8 min.", "BoltzTraP2, band interpolation and Boltzmann transport, 5 runs (10 atoms, 4 bands): from 4 s (40 irreducible k-points) to 18 s (1,470 irreducible k-points) on 4 vCPUs, summing to 43 s.", "BoltzTraP2, band interpolation and Boltzmann transport (10 atoms, 4 bands, 3,927 irreducible k-points): 78 s on 32 vCPUs (Intel Xeon).", "Together these used 2.9 vCPU-hours."]}}